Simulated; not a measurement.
{"formula": "LaPt2", "space_group": "Fd-3m", "property": "relaxed structure and ground state", "method": {"name": "LAK", "program": "VASP 6.6.1", "in_general": "The crystal is relaxed with density functional theory in VASP, a plane-wave PAW code, using LAK, a meta-GGA functional, with spin. DFT starts from a learned potential's guess (PET-MAD or PET-OMat) where that lies near the starting structure, and from the starting structure too where the guess goes far. A few collinear magnetic orders are tried wherever a moment survives, and the relaxation keeps the starting symmetry unless such an order lowers it. All this is at 0 K, for perfectly ordered crystals, without zero-point energy, spin–orbit coupling, a Hubbard U or long-range dispersion forces. VASP gives the energies, forces and stresses, and our own optimiser moves the atoms and the cell, with the stress corrected for the finite cutoff."}, "values": {"volume_Å3_per_atom": 20.92, "density_g_per_cm3": 14.0, "formation_energy_eV_per_atom": -1.093, "band_gap_eV": 0.0, "magnetic_order": "none"}, "structure": {"origin_choice": 2, "cell": {"a": 7.948}, "sites": [["La", "8a", 0.125, 0.125, 0.125], ["Pt", "16d", 0.5, 0.5, 0.5]], "relaxed_in": "LAK", "starting_structure": "a measured one from the Crystallography Open Database", "before_relaxation": {"space_group": "Fd-3m", "origin_choice": 2, "cell": {"a": 7.781}, "sites": [["La", "8a", 0.125, 0.125, 0.125], ["Pt", "16d", 0.5, 0.5, 0.5]]}}, "measured": ["Measured at an unlisted temperature: a = 7.781 Å (Erdmann and Keller, Journal of Solid State Chemistry 7, 40, 1973; COD 1523578). The relaxed volume is 6.6% larger."], "notes_on_the_results": {"notes": ["Relaxed LaPt₂: space group Fd-3m, 6 atoms in the primitive cell, 20.92 Å³ per atom, 14.00 g/cm³", "Neighbours: La has 12 Pt at 3.29 Å and 4 La at 3.44 Å. Pt has 6 Pt at 2.81 Å and 6 La at 3.29 Å [icosahedron].", "Formation energy: −1.093 eV per atom, from double hcp La (space group P6_3/mmc, antiferromagnetic in LAK, unlike the real metal) and fcc Pt (space group Fm-3m, ferromagnetic in LAK, unlike the real metal).", "Magnetism: no moments. No lower state came from starting with parallel spins.", "Band gap (LAK): none, as the valence and conduction bands overlap, by at least 0.67 eV. The density of states at the Fermi level, averaged over about 0.1 eV, is 0.29 per eV per atom."]}, "run_times": {"this_calculation": ["VASP, LAK single point, 4 runs (6 atoms): from 1.7 min (4×4×4 k-mesh, spin-polarised, light settings) to 4.0 min (6×6×6 k-mesh, spin-polarised, light settings) on 4 vCPUs (AMD EPYC), summing to 10 min.", "The learned potential PET-OMat, finite-difference Hessian to precondition DFT's relaxation (6 atoms): 8 s on 4 vCPUs (AMD EPYC).", "VASP, LAK relaxation (6 atoms, 6×6×6 k-mesh, 4 steps): 6.9 min on 4 vCPUs (AMD EPYC).", "VASP, LAK single point with band energies (6 atoms, 7×7×7 k-mesh, bands at 228 k-points): 22 min on 4 vCPUs (AMD EPYC).", "Together these used 2.6 vCPU-hours."]}}